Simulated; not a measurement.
{"formula": "MgZn2Se3", "space_group": "Cc", "property": "point defect", "of": {"defect": "F on Se's site", "site": ["Se", "4a", 0.37, 0.411, 0.1162]}, "method": {"name": "HSE06 supercell at one k-point, with the atoms held where r²SCAN left them after a search in PBEsol, and corrected for its size", "program": "VASP 6.6.1, with our DFT code for the band gap and the permittivities, and pydefect 0.10.1 for the correction"}, "notes": ["Only the nearest neighbours are listed, so longer bonds may be left out.", "The remaining notes are on the crystal's structure and ground state.", "The gap in r²SCAN is typically 20 to 30% too narrow, by our tests."], "caution": "Some of these results are doubtful; see the notes after them.", "values": {"host_band_gap_eV": 2.78, "stable_charges": [1, -1], "transition_levels": [{"charges": "+1/-1", "above_valence_band_eV": 2.29, "below_conduction_band_eV": 0.49}]}, "structure": {"cell": {"a": 7.051, "b": 12.238, "c": 7.042, "beta": 109.34}, "sites": [["Mg", "4a", 0, 0.0856, 0], ["Zn", "4a", 0.0007, 0.2527, 0.5005], ["Zn", "4a", 0.0019, 0.4172, 0.0005], ["Se", "4a", 0.37, 0.411, 0.1162], ["Se", "4a", 0.3714, 0.2432, 0.629], ["Se", "4a", 0.3861, 0.0824, 0.1296]], "relaxed_in": "r²SCAN", "starting_structure": "a calculated one from the Alexandria database"}, "ground_state": {"method": "r²SCAN", "program": "our DFT code", "energy_above_hull_meV_per_atom": 13, "magnetic_order": "none"}, "notes_on_the_results": {"notes": ["Charges from +1 to −1 were calculated, in a supercell of 48 atoms whose images lie 10.8 Å apart. There, at one mean-value k-point, away from Γ, VASP relaxed 13 defect structures with PBEsol, and then, with r²SCAN, the best at each charge that the defect held. A relaxation stops, often at its first step in the second functional, once it is predicted to gain under 4 meV more in the first or 8 meV in the second, and that gain is counted. One that runs out of steps may have up to 50 meV left. The size correction (after Kumagai and Oba) uses a static permittivity of 8.4 to 8.5 by axis. Of three sites it is on the one that is lowest at a charge of +1, by 0.56 and 0.57 eV in PBEsol. Its other charges were started only there, and on another site its levels may differ.", "VASP then ran HSE06 on four of the defect's structures and on the perfect cell, with the atoms held. Those are the states that were stable in r²SCAN or might become so, and the hybrid hasn't tested any other charge. The valence-band top is the perfect cell's highest level, moved by r²SCAN's step from its k-point to the true top, and the gap of 2.8 eV is HSE06's by our DFT code.", "As the Fermi level rises through the gap, the defect's charge goes from +1 to −1. (+1/−1) lies 2.29 eV above the valence-band top and 0.49 eV below the conduction-band bottom. It takes more than one electron at once (negative U), and there the charge 0 lies 0.46 eV higher by a hydrogen-like estimate.", "Counting from the valence-band top, the study from r²SCAN's energies, in the same gap, has (+1/−1) at 2.18 eV.", "At a charge of +1, it has 2 Mg at 1.91 Å, where Se had 2 Zn at 2.45 Å and 2 Mg at 2.56 Å (of which 2 Zn are now 3.53 to 3.61 Å away), and lies 0.9 Å off the site. At a charge of −1, it has 2 Mg at 1.87 Å, where Se had 2 Zn at 2.45 Å and 2 Mg at 2.56 Å (of which 2 Zn are now 3.07 Å away), and lies 1.3 Å off the site, and 2 Zn atoms have moved 0.8 to 0.9 Å towards the defect's site.", "HSE06 often makes so wide a gap too narrow, by a few tenths of an eV or, in the widest, by over 2 eV, so levels may lie further from one edge or both than is given, and one just inside the true gap may be missed."], "on_the_method": {"known_error": "Twenty donors' levels were 0.13 eV from measured ones on average, but the eight deeper than 0.1 eV were 0.3 off and the worst 1.2."}}, "run_times": {"this_property": ["Our DFT code, r²SCAN single point (12 atoms, 36 k-points): 13 s on 4 vCPUs (AMD EPYC).", "Our DFT code, HSE06 single point (12 atoms, 36 k-points): 69 s on 16 vCPUs (AMD EPYC).", "Our DFT code, r²SCAN single point with band energies (12 atoms, 4×4×4 k-mesh, bands at 4 k-points): 18 s on 4 vCPUs (AMD EPYC).", "Our DFT code, r²SCAN DFPT Γ-point phonons, permittivity and Born charges with their ground state (12 atoms, 60 k-points, 5×5×5 k-mesh for the density and further k-points of its own for the field's response): 1.8 min on 16 vCPUs (AMD EPYC).", "pydefect, finite-size charge corrections, 20 runs: 2 to 4 s each on 4 vCPUs (AMD EPYC), summing to 62 s.", "Its runs, timed or not, include those on the perfect crystal, and the semilocal search for the defect's structures."]}}